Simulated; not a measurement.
{"formula": "PbO", "space_group": "Fmm2", "property": "refractive index and optical absorption", "method": {"name": "r²SCAN+rVV10 by independent particles, moved to HSE06's gap, without excitons, local fields, phonons or spin–orbit coupling", "program": "dft", "known_error": "In our tests on 54 crystals with direct gaps over 1.2 eV, it missed the refractive index measured below the gap by 3% on average, while Abbe numbers were about a quarter too high, and absorption near the edge was often only half the measured."}, "notes": ["Local fields would lower the index and the absorption most for light polarised perpendicular to its layers. In our tests on four layered semiconductors, that index less the one within the layers was 0.2 to 0.6 too high, so a large birefringence may be half the real one, and a small one many times too small or of the wrong sign. If p, d or f levels of Pb form a band edge, spin–orbit coupling mixes them, which can brighten a weak or forbidden transition, though not one that parity forbids.", "The onsets share the error of HSE06's gap. In our tests on 150 semiconductors to which it gave 1 to 4 eV, HSE06 missed the measured gap by 0.3 eV on average, and was up to about 1 eV too narrow in ionic ones.", "Coordinates of k are in the reciprocal axes of the conventional cell.", "The remaining notes are on the crystal's structure and ground state.", "The gap in r²SCAN+rVV10 is typically 20 to 30% too narrow, by our tests.", "With spin–orbit coupling a gap in r²SCAN+rVV10 is usually too narrow, so it needn't be nearer the real one than the gap without."], "caution": "Some of these results are doubtful; see the notes after them.", "values": {"refractive_index_at_long_wavelengths": 2.38, "electronic_permittivity": 5.67, "refractive_index_at_589_nm": 2.55, "refractive_index_at_589_nm_by_polarisation": {"along a": 2.65, "along b": 2.41, "along c": 2.59}, "birefringence_at_long_wavelengths": 0.165, "birefringence_at_589_nm": 0.235, "abbe_number": 9.6, "onset_of_direct_absorption_at_1_per_μm_eV": 2.98, "onset_above_band_gap_eV": 0.27, "onset_of_direct_absorption_at_10_per_μm_eV": 3.46, "direct_absorption_at_589_nm_per_μm": 0, "efficiency_of_an_ideal_solar_cell_0.5_μm_thick_by_direct_absorption_percent": 4.3}, "measured": ["Measured on PbO (litharge, P4/nmm): refractive index 2.65.", "Measured on PbO (P4/nmm): refractive index 2.665 (at 671 nm, in the basal plane).", "Measured on PbO (P4/nmm): refractive index 2.535 (at 671 nm, along c).", "Measured on PbO (phase not stated): refractive index 2.6 (approximate).", "Measured on PbO (red tetragonal, P4/nmm): refractive index 2.64 (single crystal, in the basal plane).", "Measured on PbO (litharge, P4/nmm): refractive index 2.535 (at 589 nm, along c).", "Measured on PbO (litharge, P4/nmm): refractive index 2.61.", "Measured on PbO (litharge, P4/nmm): refractive index 2.665 (at 671 nm, in the basal plane, lithium line).", "Measured on PbO (massicot, Pbcm): size of the birefringence 0.2 (at 671 nm, greatest minus least index, Li light).", "Measured on PbO (phase not stated): size of the birefringence 0.13."], "structure": {"cell": {"a": 4.869, "b": 13.786, "c": 5.052}, "sites": [["Pb", "8c", 0, 0.1493, 0], ["O", "8c", 0, 0.1909, 0.447]], "relaxed_in": "r²SCAN+rVV10", "starting_structure": "a calculated one from the Open Quantum Materials Database"}, "ground_state": {"method": "r²SCAN+rVV10", "program": "dft", "energy_above_hull_meV_per_atom": 69, "magnetic_order": "none"}, "notes_on_the_results": {"notes": ["Every transition is moved up by 0.52 eV, which makes the least direct gap 2.98 eV, as in HSE06. The band gap in HSE06 is 2.71 eV, and without phonons nothing is absorbed between the two.", "The transition across r²SCAN+rVV10's least direct gap, at a point near k = (0.5, 0, 0.44), is weak: its Kane energy 2|p|²/m is 0.05 eV, as a mean over polarisations (0.00 along a, 0.14 along b and 0.00 along c). The first transition at that point whose mean Kane energy is 1 eV or more lies 0.50 eV higher.", "The polarisations' onsets lie close together: their spread, from where one reaches 1 per μm to where all do, is 0.02 eV.", "Up to 10 eV, the mean ε₂, smoothed by 0.1 eV, has peaks of 8.4 at 4.3 eV, 6.2 at 6.1 eV and 7.0 at 7.5 eV.", "Sunlight (AM1.5G) offers 3.9 mA/cm² above the band gap of 2.71 eV, of which a film 500 nm thick on a mirror, with no reflection at its front, absorbs 2.0 by direct transitions. With only the radiative loss of a perfect absorber with that gap, a film's efficiency would be 4.3%.", "Spin–orbit coupling, which is left out, narrows the least direct gap by 0.15 eV, and may move the onsets by as much.", "The remaining notes are on the crystal's structure and ground state.", "The crystal lies 69 meV per atom above another structure of this formula, a measured one (COD 9012701) in space group P4/nmm."]}, "run_times": {"this_property": ["HSE06 single point with band energies (4 atoms, 135 k-points, bands at 5 k-points): 10 s on 16 vCPUs (AMD EPYC).", "r²SCAN+rVV10 single point with independent-particle optics (4 atoms, 189 k-points, 37 bands, k·p interpolation between the k-points): 24 s on 4 vCPUs (AMD EPYC).", "r²SCAN+rVV10 single point with independent-particle optics (4 atoms, 189 k-points, 1 k-point for the optics, 8 empty bands): 7 s on 4 vCPUs (AMD EPYC).", "Together these used 4.7 vCPU-minutes."]}}